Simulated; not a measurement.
{"what": "The least recoil energy that knocks H off a surface, as in sputtering and in the ion step of plasma atomic layer etching", "surface": "bare Ge(100), with buckled dimers (p(2×2)), then modified (added HCl: 2 in the cell, or 1.6 per nm²)", "kick": "It's given to the H atom, along the outward normal.", "series": "Other records change the material, its ending, the modifier, its coverage, the kicked atoms or the angle.", "method": "Born–Oppenheimer molecular dynamics in plane-wave PAW DFT, with r²SCAN in VASP, a cutoff of 400 eV and no dipole correction. It has a shifted 2×2 mesh, Gaussian smearing of 0.08 eV, whose free energy it follows, and the PAW files Cl, Ge and H.", "search": "The kicked atoms are given one common velocity, and the rest start still, at 0 K. Velocity Verlet moves them on VASP's forces, with no thermostat and a time step that keeps each move under about 0.1 Å. As bonds stretch, the electrons are solved again from spin-polarised starts, and a lower state is taken. A trial near the threshold then goes back to about where that state became the lower. The energy that it still gains is added to the outward motion of the kicked atoms and their ligands. A trial ends once the leading atom has turned back, or has come clear, with whatever it carries, by 2.5 Å more than the covalent radii's sum and at least 4 Å, or by 0.8 Å less once it's over the whole slab and pulled by under 0.2 eV/Å. One that does neither in 1.6 ps or 700 steps, or that nears the slab's next image, counts as not leaving. One that is clear counts as leaving if it has energy to spare. That is its kinetic energy along the normal, less the binding that remains and the numerical drift of the total energy, of which a hot molecule, or one with atoms that weren't kicked, is charged only its rise's share. The binding comes from the slab and the fragment calculated apart, each neutral and as it stands. Kicks are tried until one that takes it off and one that doesn't lie within 6%. That assumes that a stronger kick never does less, which can fail where the atom runs into others or can take them with it. Where that seemed likely, a weaker kick was tried too.", "limits": "This is one site and one direction, and counts only the first flight. What leaves is taken to be neutral, and the electrons stay in their lowest state that was found. Their total spin is free to change, which a real flight may be too quick for, and would then cost more. There are no vibrations, which would spread the threshold, and no spin–orbit coupling, which would lower it for a heavy open-shell atom. It isn't the ion energy at which sputtering begins, since an ion passes on only part of its energy, and that has to be turned outwards.", "check_against_measurements": "Three thresholds in r²SCAN were checked against electron-beam damage. A threshold's largest part is the energy to free an atom, which was checked by 24 elements' cohesive energies, without zero-point or spin–orbit terms. In r²SCAN those are a mean of 0.36 eV (6%) off, and the differences between elements 0.51 eV (25%), of which 94% have the right sign. The three thresholds meet the marks that were set beforehand, but those differences miss theirs, of 20%, so a comparison between elemental solids is rough. Its bonds to other elements weren't checked.", "slab": "Cl₂Ge₅₆H₁₈, over 128 Å². The slab was cut from the bulk crystal, with 7 atomic layers and an H-capped back. The lowest 2 layers and their H are held. Of the surface before its modification: The p(2×2) buckling stands in for the real face's closely related c(4×2). The modified layer is the lowest, in r²SCAN+rVV10 in our DFT code, of those that learned potentials proposed after 5,308 trial structures. A plasma leaves a layer that is less ordered, and often thicker. Its lattice is r²SCAN+rVV10's, from our DFT code. Its free atoms were relaxed in r²SCAN in VASP, to a largest force of 0.04 eV/Å.", "threshold_in_r²SCAN": {"eV": 3.21, "between_eV": [3.115, 3.286], "found": "where the spare energy vanishes, by interpolation", "the_H_leaves_just_above_it_as": "H", "ratio_to_the_frozen_removal_energy": 1.02}, "the_kicked_atoms": {"about": "In r²SCAN, before the kick. Bonds are judged by distance, up to 1.25 times the covalent radii's sum, but none is counted between a compound's cations, and only one for an H on a non-metal. Bader's charges scatter by about 0.1 e between like atoms, and divide a bond between the host's own atoms unreliably.", "kicked_mass_Da": 1.0, "depth_of_the_H_under_the_highest_atom_Å": 0.51, "bonds_to_the_rest_Å": {"H–Ge": [1.54]}, "Bader_charges_e": {"the_kicked_H": -0.25, "mean_of_the_atoms_that_hold_it": {"Ge": 0.29}}, "the_slab's_gap_on_these_k_points_eV": 0.79}, "frozen_removal_energy": {"about": "The energy to take the kicked atoms far away with every atom frozen, theirs and the slab's, as single points on the r²SCAN structure. The slab and the free atoms are each neutral, and each the lowest that a few starting spins led to. The other methods start from r²SCAN's electronic states, and only rVV10 has long-range dispersion. Nothing relaxes, so it's more than a desorption energy.", "eV": {"r²SCAN": 3.15, "r²SCAN+rVV10": 3.16, "PBEsol": 3.12, "RPBE": 2.92, "HSE06": 3.13}, "the_methods": "agree that it costs energy", "spread_eV": 0.24, "spread_%_of_r²SCAN's": 7.7, "moments_in_r²SCAN_μB": {"free H": 1, "the slab that is left": 1.0}}, "trials_in_r²SCAN": [{"kick_eV": 3.115, "outcome": "H comes clear, but would fall back", "after_fs": 34, "steps_calculated": 30, "highest_rise_Å": 2.17, "kinetic_energy_along_the_normal_eV": 0.0, "binding_that_remains_eV": 0.1, "spare_eV": -0.09, "gained_by_changes_of_spin_state_eV": 0.03, "drift_of_the_total_energy_%_of_the_kick": -0.1}, {"kick_eV": 3.286, "outcome": "H leaves", "after_fs": 19, "steps_calculated": 26, "highest_rise_Å": 2.21, "kinetic_energy_along_the_normal_eV": 0.17, "binding_that_remains_eV": 0.09, "spare_eV": 0.08, "gained_by_changes_of_spin_state_eV": 0.04, "drift_of_the_total_energy_%_of_the_kick": -0.1}, {"kick_eV": 4.704, "outcome": "H leaves", "after_fs": 10, "steps_calculated": 26, "highest_rise_Å": 2.22, "kinetic_energy_along_the_normal_eV": 1.61, "binding_that_remains_eV": 0.08, "spare_eV": 1.53, "gained_by_changes_of_spin_state_eV": 0.01, "drift_of_the_total_energy_%_of_the_kick": 0.0}], "the_slowest_flight_that_left": {"about": "In r²SCAN, after the kick of 3.286 eV. The rise, the kinetic energy and the pull are along the normal, for the centre of mass of the kicked atoms with any ligands that hung on them, less any that have broken away. Their moment is that within the PAW spheres, which hold only part of it.", "columns": ["fs", "rise_Å", "kinetic_energy_eV", "the_cell's_potential_energy_eV", "pull_back_eV_per_Å", "moment_μB"], "rows": [[2.28, 0.53, 2.24, 1.04, 2.72, 0.0], [5.34, 1.05, 0.94, 2.32, 2.18, 0.0], [10.0, 1.56, 0.42, 2.82, 0.67, 0.33], [16.69, 2.05, 0.2, 3.02, 0.26, 0.36]], "hardest_pull_eV_per_Å": 2.72, "at_a_rise_of_Å": 0.53, "as_H_comes_clear": {"angle_from_the_normal_deg": 25, "kinetic_energy_of_its_sideways_motion_eV": 0.04, "kinetic_energy_of_the_slab_eV": 0.02, "largest_move_of_an_atom_of_the_slab_Å": 0.03}}, "least_energy_of_a_particle_that_could_give_the_kick": {"about": "By the kinematics of one elastic head-on collision, from the r²SCAN threshold. They hold only for one direct hit from behind the atom, as by an electron that has crossed a thin foil, and aren't thresholds for a plasma's ions.", "an_ion_eV": {"He": 4.99, "Ne": 17.7, "Ar": 33.4, "Kr": 68.3, "Xe": 106.0}, "an_electron_keV": 1.47}, "tests_of_the_method": {"The frozen removal energy in r²SCAN on a Γ-centred 3×3 mesh": {"eV": 3.15, "difference_eV": 0.0, "difference_%": 0.0}}, "structure": {"about": "In Å, with atoms counted from 0.", "cell": [[11.313, 0.0, 0.0], [0.0, 11.313, 0.0], [0.0, 0.0, 25.2]], "symbols": ["Ge", "Ge", "Ge", "Ge", "Ge", "Ge", "Ge", "Ge", "Ge", "Ge", "Ge", "Ge", "Ge", "Ge", "Ge", "Ge", "H", "H", "H", "H", "H", "H", "H", "H", "H", "H", "H", "H", "H", "H", "H", "H", "Ge", "Ge", "Ge", "Ge", "Ge", "Ge", "Ge", "Ge", "Ge", "Ge", "Ge", "Ge", "Ge", "Ge", "Ge", "Ge", "Ge", "Ge", "Ge", "Ge", "Ge", "Ge", "Ge", "Ge", "Ge", "Ge", "Ge", "Ge", "Ge", "Ge", "Ge", "Ge", "Ge", "Ge", "Ge", "Ge", "Ge", "Ge", "Ge", "Ge", "H", "H", "Cl", "Cl"], "positions": [[8.485, 5.657, 2.938], [0.0, 8.485, 2.938], [8.485, 0.0, 2.938], [0.0, 2.828, 2.938], [2.828, 5.657, 2.938], [5.657, 8.485, 2.938], [2.828, 0.0, 2.938], [5.657, 2.828, 2.938], [9.899, 4.243, 4.352], [1.414, 7.071, 4.352], [9.899, 9.899, 4.352], [1.414, 1.414, 4.352], [4.243, 4.243, 4.352], [7.071, 7.071, 4.352], [4.243, 9.899, 4.352], [7.071, 1.414, 4.352], [7.63, 4.815, 2.007], [9.34, 6.498, 2.007], [0.842, 9.34, 2.007], [10.472, 7.63, 2.007], [7.648, 10.459, 2.0], [9.322, 0.855, 2.0], [10.459, 1.992, 2.0], [0.855, 3.665, 2.0], [1.992, 4.802, 2.0], [3.665, 6.511, 2.0], [4.802, 7.648, 2.0], [6.511, 9.322, 2.0], [1.974, 10.472, 2.007], [3.683, 0.842, 2.007], [4.815, 1.974, 2.007], [6.498, 3.683, 2.007], [0.013, 5.649, 5.761], [2.866, 8.447, 5.762], [11.301, 0.008, 5.761], [2.8, 2.86, 5.756], [5.638, 5.677, 5.762], [8.447, 8.523, 5.762], [5.676, 11.293, 5.762], [8.514, 2.797, 5.756], [1.417, 4.264, 7.247], [4.265, 7.072, 7.273], [1.432, 9.884, 7.091], [4.235, 1.423, 7.08], [7.078, 4.233, 7.08], [9.881, 7.086, 7.091], [7.049, 9.898, 7.272], [9.896, 1.392, 7.247], [2.822, 5.669, 8.725], [5.657, 8.485, 8.764], [2.859, -0.029, 8.463], [5.657, 2.828, 8.45], [8.455, 5.685, 8.462], [11.313, 8.485, 8.497], [8.491, -0.012, 8.725], [0.0, 2.828, 8.672], [4.33, 4.187, 10.004], [7.217, 7.06, 10.073], [4.097, 9.91, 10.073], [6.984, 1.469, 10.004], [9.846, 4.307, 10.005], [1.467, 7.233, 10.106], [9.846, 9.737, 10.105], [1.468, 1.349, 10.006], [6.166, 5.191, 11.276], [8.863, 8.056, 11.716], [5.148, 0.465, 11.275], [7.914, 3.39, 11.223], [10.623, 6.434, 10.904], [2.45, 8.915, 11.716], [0.691, 10.535, 10.904], [3.4, 2.265, 11.224], [5.811, 5.475, 12.749], [5.504, 0.182, 12.748], [2.818, 2.832, 13.26], [8.498, 2.821, 13.258]], "held_atoms": [0, 1, 2, 3, 4, 5, 6, 7, 8, 9, 10, 11, 12, 13, 14, 15, 16, 17, 18, 19, 20, 21, 22, 23, 24, 25, 26, 27, 28, 29, 30, 31], "kicked_atoms": [72], "direction_of_the_kick": [0, 0, 1], "moves_of_over_0.2_Å_by_the_end_of_the_trial_at_3.286_eV": {"H 72": [0.33, -0.25, 2.22]}}, "run_times": ["r²SCAN relaxation in VASP (76 atoms): 737 s on 32 vCPUs (AMD EPYC).", "single point in VASP (r²SCAN), 7 runs (75 to 76 atoms): 66 to 486 s each on 32 vCPUs (AMD EPYC).", "single points of a free atom or molecule in VASP, in several spin states (r²SCAN) (1 atoms): 19 s on 16 vCPUs (Intel Xeon).", "a leg of a r²SCAN trajectory in VASP, 3 runs (76 atoms): 1,715 to 2,777 s each on 32 vCPUs (AMD EPYC).", "single points in VASP (r²SCAN, r²SCAN+rVV10, PBEsol, RPBE), 2 runs (75 to 76 atoms): 232 to 243 s each on 32 vCPUs (AMD EPYC).", "single points of a free atom or molecule in VASP, in several spin states (r²SCAN, r²SCAN+rVV10, PBEsol, RPBE) (1 atoms): 44 s on 16 vCPUs (Intel Xeon).", "r²SCAN single point in VASP, with Bader's charges by critic2 (76 atoms): 123 s on 32 vCPUs (Intel Xeon).", "single points in VASP (r²SCAN, HSE06), 2 runs (75 to 76 atoms): 786 to 1,765 s each on 32 vCPUs (AMD EPYC, Intel Xeon).", "single points of a free atom or molecule in VASP, in several spin states (r²SCAN, HSE06) (1 atoms): 64 s on 16 vCPUs (AMD EPYC)."]}